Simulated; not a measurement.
{"formula": "Fr2VOF4·H2O", "space_group": "C2/c", "property": "effective masses", "method": {"name": "r²SCAN+U without spin–orbit coupling or phonons, as the bare bands' conductivity masses, averaged over each edge's carriers at 300 K", "program": "The DFT code and BoltzTraP2 26.3.1"}, "notes": ["A carrier's mass is the harmonic mean over directions.", "The distance to the next band is the least at one k-point, among the states within 0.1 eV of the edge.", "A density-of-states mass is that of one band with both spins which would hold as many carriers.", "The moments are held in their order, which a real crystal may have lost at 300 K. Another order, even of nearly the same energy, can halve or double a heavy mass.", "Values are capped at 50 mₑ. A heavier mass is only rough, and the interpolation's noise can make it far too light.", "These masses can depend strongly on the U, and with the same U two codes differed by a quarter in one of our tests. Real carriers in such a crystal may hop as small polarons, which are left out.", "Coordinates of k are in the reciprocal axes of the conventional cell.", "The remaining notes are on the crystal's structure and ground state.", "Nearly all the compounds of Fr from which the hull is built are copies of like elements' compounds, so a missing competing phase is likelier than usual.", "In our tests on five chlorides and bromides, the gap in r²SCAN with a U was up to 1.5 eV too narrow. We have tested no fluoride, whose gap may be several eV too narrow.", "r²SCAN+U can choose the wrong magnetic order, or give one to a crystal that really has none.", "A U can give moments to a compound with one d electron that really has none, as it does the metal SrVO₃, and VO₂, whose ions really pair."], "caution": "Some of these results are doubtful; see the notes after them.", "structure": {"cell": {"a": 6.591, "b": 15.721, "c": 7.071, "beta": 92.72}, "sites": [["Fr", "4e", 0, 0.0532, 0.25], ["Fr", "4e", 0, 0.7531, 0.25], ["V", "4e", 0, 0.3715, 0.25], ["O", "4e", 0, 0.2682, 0.25], ["O", "4e", 0, 0.5156, 0.25], ["H", "8f", 0.0427, 0.449, 0.8585], ["F", "8f", 0.1662, 0.39, 0.0334], ["F", "8f", 0.2346, 0.3927, 0.4134]], "relaxed_in": "r²SCAN+U (U = 1 eV on V)", "starting_structure": "a guess, made by putting other elements into another crystal's structure, with its cell estimated from like compounds, by learned potentials and a fit to DFT's volumes"}, "values": {"electron_mass_mₑ": 8.1, "electron_masses_by_direction_mₑ": {"at 18° from c": 4.4, "at 18° from the normal to the bc plane": 7.0, "along b": "over 50"}, "electron_density_of_states_mass_mₑ": 5.5, "effective_density_of_conduction_states_at_300_K_per_cm3": 3.2e+20, "conduction_bottom_at": "zone-boundary point k = (0.5, 0.5, −0.5)", "distance_to_the_next_conduction_band_of_its_spin_eV": 0.01, "distance_to_the_conduction_bottom_of_the_other_spin_eV": 0.76, "hole_mass_mₑ": "over 50", "hole_masses_by_direction_mₑ": {"normal to the bc plane": "over 50", "along c": "over 50", "along b": "over 50"}, "hole_density_of_states_mass_mₑ": 23, "effective_density_of_valence_states_at_300_K_per_cm3": 2.8e+21, "valence_top_at": "near k = (0.39, 1, 0.32)", "distance_to_the_next_valence_band_of_its_spin_eV": 0.0, "distance_to_the_valence_top_of_the_other_spin_eV": 2.52}, "ground_state": {"method": "r²SCAN+U", "program": "dft", "energy_above_hull_meV_per_atom": 0, "magnetic_order": "ferromagnetic", "kind_of_order_is_decided_in_this_method": false}, "notes_on_the_results": {"notes": ["Electrons, whose edge lies at the zone-boundary point k = (0.5, 0.5, −0.5): 4.38 mₑ at 18° from c, 7.02 at 18° from the normal to the bc plane and 690 along b, with a harmonic mean of 8.06. Their density-of-states mass, that of one band with both spins which would hold as many carriers as all their valleys do, is 5.48 mₑ. At the edge's own wavevector, the next band of its spin lies 0.08 eV higher. Among the states within 0.1 eV of the edge, that vertical distance falls to about 0.01 eV. The other spin's edge lies about 0.76 eV higher.", "The valence band comes within 0.02 eV of its top at the zone-boundary point k = (0.5, 0.5, −0.5) too.", "Holes, whose edge lies at a point near k = (0.39, 1, 0.32): 51 mₑ normal to the bc plane, 200 along c and 940 along b, with a harmonic mean of 120. Their band comes within 0.02 eV of that edge at the zone-boundary point k = (0.5, 0.5, −0.5), where the gap counts as direct. Their density-of-states mass, that of one band with both spins which would hold as many carriers as all their valleys do, is 23.2 mₑ. At the edge's own wavevector, the next band of its spin lies 0.02 eV lower. Among the states within 0.1 eV of the edge, that vertical distance falls to zero. The other spin's edge lies about 2.52 eV lower.", "The gap of these bands, 2.33 eV, is well under HSE06's, 4.15, but HSE06 can overstate the gaps of such compounds, so either may be the nearer.", "The remaining notes are on the crystal's structure and ground state.", "The magnetic order is undecided, since the lowest states are too close to rank with confidence.", "The gap depends on the order: in r²SCAN+U and on the same k-points, another state, with opposed spins and no net moment, has a gap that is 0.07 eV wider."], "on_the_method": {"known_error": "We have no test on magnets or on bands as narrow as its electrons' and holes', whose masses depend strongly on the functional and the U, and whose real carriers often hop as small polarons."}}, "run_times": {"this_property": ["r²SCAN+U single point with band energies, 5 runs (22 atoms, 108 k-points, spin-polarised): from 53 s (bands at 53 k-points) to 3.1 min (bands at 320 k-points) on 16 vCPUs, summing to 8.6 min.", "BoltzTraP2, band interpolation and Boltzmann transport (22 atoms, 6 bands, 247 irreducible k-points): 3 s on 4 vCPUs (AMD EPYC).", "Together these used 2.3 vCPU-hours."]}}